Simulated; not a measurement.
{"formula": "(O2)SnF5", "space_group": "C2", "property": "electronic permittivity and Born charges", "method": {"name": "HSE06 perturbation theory, with the ions held, on the structure from r²SCAN+rVV10, in its magnetic order", "program": "dft", "known_error": "In our tests of HSE06 on 15 magnetic insulators, beside four in which it gave no value or didn't finish, the electronic permittivity was typically 6% from the measured one, and no crystal's mean error was much over 10%, except in two compounds of Eu, whose values were 20 and 51% too high, but no tested crystal was made of layers or chains."}, "notes": ["The indices and the reflectance, at normal incidence, hold well below the gap and above the vibrations, and the polarisability is by Clausius and Mossotti's relation. A single permittivity is a mean over directions, and the single index and the reflectance follow from the mean electronic permittivity. The principal indices are listed lowest first, and the birefringence is their spread.", "Tensors have x along a and y in the plane of a and b, and a Born tensor is that of the atom at its site's listed position, with a row for each direction of the field. An element's sites are numbered in the structure's order.", "The structure's stability wasn't tested in HSE06.", "The values leave out spin–orbit coupling.", "The remaining notes are on the crystal's structure and ground state.", "Where the moments lie on non-metals, the gap in r²SCAN+rVV10 can be far narrower than a hybrid functional's.", "r²SCAN+rVV10 can choose the wrong magnetic order, or give one to a crystal that really has none."], "caution": "Some of these results are doubtful; see the notes after them.", "structure": {"cell": {"a": 9.008, "b": 4.094, "c": 6.628, "beta": 117.82}, "sites": [["Sn", "2a", 0, 0, 0], ["O", "2b", 0, 0.5297, 0.5], ["O", "2b", 0, 0.8076, 0.5], ["F", "2a", 0, 0.4984, 0], ["F", "4c", 0.1397, -0.0063, 0.843], ["F", "4c", 0.1917, 0.9956, 0.2969]], "relaxed_in": "r²SCAN+rVV10", "starting_structure": "a calculated one from the Alexandria database"}, "values": {"electronic_permittivity": 2.57, "refractive_index": 1.6, "principal_refractive_indices": [1.469, 1.544, 1.781], "birefringence": 0.312, "reflectance_below_the_gap": 0.054, "electronic_polarisability_Å3_per_formula_unit": 8.87, "electronic_permittivity_tensor": [[2.16, 0, 0], [0, 2.38, 0], [0, 0, 3.17]], "born_charges_e": [{"site": "Sn", "mean": 4.1, "tensor": [[3.78, 0, 0.16], [0, 4.23, 0], [-1.37, 0, 4.3]]}, {"site": "O1", "mean": 0.24, "tensor": [[0.73, 0, 0.19], [0, -0.46, 0], [0.3, 0, 0.44]]}, {"site": "O2", "mean": 1.33, "tensor": [[0.35, 0, -0.24], [0, 1.48, 0], [-0.04, 0, 2.16]]}, {"site": "F1", "mean": -1.22, "tensor": [[-0.66, 0, -0.01], [0, -2.26, 0], [0.11, 0, -0.73]]}, {"site": "F2", "mean": -1.24, "tensor": [[-1.07, 0.04, 0.26], [0.19, -0.8, -0.32], [0.65, -0.3, -1.84]]}, {"site": "F3", "mean": -0.99, "tensor": [[-1.02, -0.02, -0.31], [-0.17, -0.7, -0.22], [-0.15, 0.01, -1.25]]}]}, "ground_state": {"method": "r²SCAN+rVV10", "program": "dft", "energy_above_hull_meV_per_atom": 0, "magnetic_order": "ferromagnetic", "kind_of_order_is_decided_in_this_method": false}, "notes_on_the_results": {"notes": ["Where the gap without exact exchange is narrow or closed, as it is here, HSE06's electronic permittivity can be far off.", "The remaining notes are on the crystal's structure and ground state.", "The magnetic order is undecided, since the lowest states are too close to rank with confidence."]}, "run_times": {"this_property": ["HSE06 single point (8 atoms, 72 k-points, spin-polarised): 18 s on 16 vCPUs (AMD EPYC).", "HSE06 DFPT permittivity and Born charges with their ground state (8 atoms, 72 k-points, further k-points of its own for the field's response, spin-polarised): 2.2 min on 16 vCPUs (AMD EPYC).", "Together these used 40 vCPU-minutes."]}}